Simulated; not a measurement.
{"formula": "Y3Ge7", "space_group": "Cmmm", "property": "surface energy and work function", "of": {"face": "(0 0 1)", "terminations": ["5 Ge, with Y3Ge2 at 2.06 Å beneath it as cut", "Y3Ge2, with 5 Ge at 2.06 Å beneath it as cut"]}, "method": {"name": "r²SCAN on a slab", "program": "dft", "known_error": "In our r²SCAN tests, work functions were 0.2 eV too low on average and up to 0.7 (37 faces of 16 crystals), and five elements' mean surface energies within 21% of measurement; compounds' are untested."}, "notes": ["The surface stress is rough: in our test on one face of a metal, it went from 0.8 to 1.9 N/m with the mesh and the thickness.", "The cut breaks 23.9 Y–Ge (2.88 to 3.24 Å) and 12.0 Ge–Ge (2.88 to 3.09 Å) bonds per nm², for the two new faces together.", "The slab's two sides differ, so its energy and stress are their means, and any pair of numbers is in the order of the terminations.", "The slab is bare and stoichiometric. A learned potential (PET-OMat) chose its cut and starting positions, from which r²SCAN relaxed it, with its middle held. A reconstruction may have been missed, and no other thickness was tried."], "values": {"mean_surface_energy_J_per_m2": 1.12, "work_function_eV": [4.81, 3.39], "mean_tensile_surface_stress_averaged_over_directions_N_per_m": 1.3, "outer_atoms_move_out_from_slab_middle_A": [{"Ge": {"least": -0.04, "greatest": 0.32}}, {"Y": {"least": -0.13, "greatest": -0.03}, "Ge": -0.03}]}, "structure": {"cell": {"a": 4.017, "b": 24.998, "c": 4.121}, "sites": [["Y", "2a", 0, 0, 0], ["Y", "4i", 0, 0.1819, 0], ["Ge", "2c", 0.5, 0, 0.5], ["Ge", "4i", 0, 0.408, 0], ["Ge", "4j", 0, 0.093, 0.5], ["Ge", "4j", 0, 0.2819, 0.5]], "relaxed_in": "r²SCAN", "starting_structure": "a calculated one from the Open Quantum Materials Database", "slab": {"atoms": 30, "thickness_A": 12.4, "surface_cell": {"a": 4.02, "b": 12.66, "gamma": 99.1}}}, "ground_state": {"method": "r²SCAN", "program": "dft", "energy_above_hull_meV_per_atom": 89, "magnetic_order": "none"}, "notes_on_the_results": {"notes": ["Another cut of this face gives 1.02 J/m², as the mean of its two sides."]}, "run_times": {"this_property": ["The learned potential PET-OMat, first guess at the structure, which DFT may not use (10 atoms): 15 s on 4 vCPUs (Intel Xeon).", "The learned potential PET-OMat, screening and relaxations of candidate slabs, 4 runs (at most 112 atoms): from 35 s (1 face) to 6.3 min (15 faces) on 16 vCPUs, summing to 8.8 min.", "r²SCAN relaxation in a fixed cell, 2 runs (cell with vacuum): 21 s (10 atoms, 81 k-points, 5 steps) and 65 s (20 atoms, 45 k-points, 6 steps) on 4 vCPUs (AMD EPYC 9R45).", "r²SCAN relaxation in a fixed cell, 4 runs (cell with vacuum): from 98 s (30 atoms, 27 k-points, 5 steps) to 2.4 min (60 atoms, 15 k-points, 7 steps) on 16 vCPUs (Intel Xeon), summing to 7.7 min.", "r²SCAN single point (10 atoms, 196 k-points, cell with vacuum): 78 s on 4 vCPUs (Intel Xeon Platinum 8275CL).", "r²SCAN single point, 10 runs: from 35 s (30 atoms, 70 k-points, cell with vacuum) to 2.5 min (60 atoms, 35 k-points, cell with vacuum) on 16 vCPUs, summing to 14 min.", "Together these used 8.3 vCPU-hours.", "These runs were for 6 cuts of its faces together."]}}